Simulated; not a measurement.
{"formula": "Zr6AgTe2", "space_group": "P-62m", "property": "Bader charges", "method": {"name": "r²SCAN, with Bader's analysis of the density", "program": "our DFT code", "known_error": "In our tests on over 100 crystals, our DFT code's and VASP's mean charges of an element differed by 0.01 e in the median, and by about 0.3 e at most, in perchlorates, where our DFT code's match a calculation with all the electrons."}, "notes": ["Sites are numbered by element in the order of the structure's list, and are given only where an element's atoms differ by 0.05 e or more.", "A Bader charge is not an oxidation state: in a salt it's usually smaller, and in an alloy it also counts how the atoms share the space.", "Our own script averages the atoms' charges, and gives any maximum of the density on a bond between two like atoms of a non-metal or metalloid to those atoms.", "Electrons between the atoms, as in an electride, count as an atom's unless the density has a maximum there.", "The values leave out spin–orbit coupling."], "values": {"mean_charges_e": {"Zr": 0.91, "Ag": -1.99, "Te": -1.74}, "charges_of_unlike_sites_e": {"Zr1": 0.82, "Zr2": 1.01}, "mean_basin_volumes_Å3": {"Zr": 18.9, "Ag": 25.4, "Te": 30.9}}, "structure": {"cell": {"a": 7.731, "c": 3.873}, "sites": [["Zr", "3f", 0.4127, 0, 0], ["Zr", "3g", 0.7488, 0, 0.5], ["Ag", "1a", 0, 0, 0], ["Te", "2d", "1/3", "2/3", 0.5]], "relaxed_in": "r²SCAN", "starting_structure": "a calculated one from the Open Quantum Materials Database"}, "ground_state": {"method": "r²SCAN", "program": "our DFT code", "energy_above_hull_meV_per_atom": 38, "magnetic_order": "none"}, "run_times": {"this_property": ["Our DFT code, r²SCAN single point with Bader charges (9 atoms, 637 k-points): 37 s on 4 vCPUs (AMD EPYC)."]}}